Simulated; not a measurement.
{"formula": "Cu2HgIn2S5", "space_group": "Cm", "property": "point defect", "of": {"defect": "Nd on Hg's site"}, "method": {"name": "HSE06 supercell at one k-point, with the atoms held where r²SCAN left them after a search in PBEsol, and corrected for its size, with the 4f electrons of Nd held in the core, as many as Nd³⁺ has", "program": "VASP 6.6.1, with our DFT code for the band gap and the permittivities, and pydefect 0.10.1 for the correction", "known_error": "This sort of defect wasn't checked systematically, but donors' levels deeper than 0.1 eV were 0.3 eV from measured ones on average, and anion vacancies' 0.5 eV; any level at which the 4f shell of Nd gains or loses an electron is missing, and so is any charge that needs one; those tests had no host whose gap r²SCAN closes."}, "notes": ["Charges from +1 to −1 were calculated, in a supercell of 50 atoms whose images lie 9.7 Å apart. There, at one mean-value k-point, away from Γ, VASP relaxed eleven defect structures with PBEsol, and then, with r²SCAN, the best at each charge that the defect held. A relaxation stops, often at its first step in the second functional, once it is predicted to gain under 4 meV more in the first or 8 meV in the second, and that gain is counted. One that runs out of steps may have up to 50 meV left. The size correction (after Kumagai and Oba) uses a static permittivity of 13.9 to 15.8 by axis, from our DFT code's perturbation theory with r²SCAN. That functional gives this crystal next to no gap, so the permittivity is a rough one, from a coarse k-mesh that avoids the points of high symmetry.", "The 4f electrons of Nd are held in the core, so any band edge, level or trapping that they would bring is left out.", "A shallow level's depth isn't the hybrid's own, since the model takes its mass and permittivity from the study in r²SCAN.", "The remaining notes are on the crystal's structure and ground state.", "r²SCAN puts Cu's and Ag's filled d levels too high, so such a compound's gap is typically 0.6 to 1.1 eV too narrow, and can close."], "caution": "Some of these results are doubtful; see the notes after them.", "values": {"host_band_gap_eV": 0.74, "stable_charges": [1, 0], "transition_levels": [{"charges": "+1/0", "above_valence_band_eV": 0.74, "below_conduction_band_eV": 0.0, "kind": "shallow donor"}]}, "structure": {"cell": {"a": 20.693, "b": 3.966, "c": 5.594, "beta": 105.4}, "sites": [["Cu", "2a", 0, 0, 0], ["Cu", "2a", 0.1904, 0, 0.1943], ["Hg", "2a", 0.4031, 0, 0.4162], ["In", "2a", 0.5949, 0, 0.6054], ["In", "2a", 0.7924, 0, 0.8068], ["S", "2a", 0.0946, 0, 0.3321], ["S", "2a", 0.2857, 0, 0.526], ["S", "2a", 0.4997, 0, 0.7936], ["S", "2a", 0.6939, 0, 0.9818], ["S", "2a", 0.9012, 0, 0.1216]], "relaxed_in": "r²SCAN", "starting_structure": "a calculated one, made by putting other elements into a structure from the Materials Project or the Crystallography Open Database and relaxing it with the learned potential PET-OMat"}, "ground_state": {"method": "r²SCAN", "program": "our DFT code", "energy_above_hull_meV_per_atom": 13, "magnetic_order": "none"}, "notes_on_the_results": {"notes": ["VASP then ran HSE06 on two of the defect's structures and on the perfect cell, with the atoms held. Those are the states that were stable in r²SCAN or might become so, and the hybrid hasn't tested any other charge. The valence-band top is the perfect cell's highest level, moved by r²SCAN's step from its k-point to the true top, and the gap of 0.7 eV is HSE06's by our DFT code. Spin–orbit coupling is left out, and may narrow that gap by up to a few tenths of an eV.", "As the Fermi level rises through the gap, the defect's charge goes from +1 to 0. (+1/0) is shallow: no deeper state of its electron was found, and a hydrogen-like model with a calculated band mass of 0.094 free-electron masses binds it by under 0.01 eV. No negative state was found to be stable in the gap.", "Counting from the valence-band top, the study from r²SCAN's energies, in the same gap, has (+1/0) shallow, under 0.01 eV from the conduction-band bottom by a hydrogen-like model.", "At a charge of +1, it has 4 S at 2.69 to 2.73 Å, where Hg had 4 S at 2.49 to 2.66 Å.", "In HSE06 some of the charge is in a band at a charge of 0, so that state is left out.", "These further numbers aren't settled. A state at a charge of 0 isn't counted, since some of the charge is in a band. If it is counted, then by HSE06's own states, at +1 and 0, (+1/0) lies 1.06 eV inside the conduction band. The energy of so spread an electron depends on the cell. At its one k-point, the perfect crystal's lowest empty level lies 1.28 eV above the conduction-band bottom, and the electron gains up to 0.12 eV by exchange with itself.", "With so narrow a gap in r²SCAN the bands are far from parabolic, so the band mass is rough, and so is a shallow level's depth. Only the nearest neighbours are listed, so longer bonds may be left out.", "In r²SCAN the crystal's bands meet or nearly do, so its step to the valence-band top is rough."]}, "run_times": {"this_property": ["Our DFT code, r²SCAN single point (10 atoms, 40 k-points): 10 s on 4 vCPUs (AMD EPYC).", "Our DFT code, HSE06 single point with band energies, 2 runs (10 atoms, 100 k-points): 4.4 min (bands at 1 k-point) and 7.2 min (bands at 5 k-points) on 16 vCPUs (AMD EPYC).", "Our DFT code, HSE06 single point (10 atoms, 100 k-points): 3.1 min on 16 vCPUs (AMD EPYC).", "Our DFT code, r²SCAN single point with band energies (10 atoms, 100 k-points, bands at 4 k-points): 22 s on 4 vCPUs (AMD EPYC).", "Our DFT code, r²SCAN DFPT permittivity and Born charges with their ground state (10 atoms, 48 k-points): 2.5 min on 16 vCPUs (AMD EPYC).", "Our DFT code, r²SCAN DFPT Γ-point phonons with their ground state (10 atoms, 48 k-points): 17 min on 16 vCPUs (AMD EPYC).", "pydefect, finite-size charge corrections, 13 runs: 2 to 3 s each on 4 vCPUs (AMD EPYC), summing to 37 s.", "Its runs, timed or not, include those on the perfect crystal, and the semilocal search for the defect's structures."]}}